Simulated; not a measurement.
{"formula": "AgZnAl", "space_group": "Imm2", "property": "orbital make-up of the electronic states", "method": {"name": "r²SCAN, with Löwdin's projections of the states", "program": "our DFT code", "known_error": "In our tests on 61 crystals, our DFT code and VASP agreed within 0.05 eV on a centre and 1 point on a share nine times in ten, but another choice of orbitals often changes a share by 10 to 60% of itself, and typically moves a centre by 0.1 eV, or by 0.3 for an early metal's d and 0.7 for a metal's p."}, "notes": ["Our DFT code projects the states on free atoms' orbitals, made orthogonal by Löwdin's method, and our own script averages over energy, so counts and shares are approximate.", "A shell's centre is the mean energy of the middle 80% of its filled states, over all its element's atoms, and its marks are the means around their 10% and 90% points. Its count includes its share of the bonds, so a formally empty shell has one too.", "In our tests against measurement (in arXiv:1505.05245 and arXiv:2007.11150), r²SCAN put the d states of Zn and Cd 1.6 to 3.2 eV too high.", "Energies are from the Fermi level, and states are counted down to −12 eV, or −17 for Zn 3d and Al 3p. A shell may have gaps between its marks, so its centre is a mean and needn't be a level. Weight in a distant band can pull a mark far out, and the centre too.", "Densities of states are of both spins, and are converged to about 5%, except beside narrow peaks and in dips. Those at the Fermi level are averaged over about 0.1 eV, so beside a steep edge they take in its tail."], "caution": "Some of these results are doubtful; see the notes after them.", "values": {"filled_shells": {"Ag 4d": {"electrons_per_atom": 9.8, "centre_eV": -5.92, "lower_mark_eV": -7.2, "upper_mark_eV": -4.7}, "Zn 3d": {"electrons_per_atom": 10.0, "centre_eV": -8.0, "lower_mark_eV": -8.3, "upper_mark_eV": -7.3}, "Al 3p": {"electrons_per_atom": 2.8, "centre_eV": -4.05, "lower_mark_eV": -8.2, "upper_mark_eV": -0.8}}, "states_at_the_fermi_level_per_eV_per_atom": 0.2, "mean_states_per_eV_per_atom_in_ranges_from_the_fermi_level": {"−1.5 to 0 eV": 0.29, "−0.3 to 0 eV": 0.22, "0 to 0.3 eV": 0.2, "0 to 1.5 eV": 0.28}, "shares_at_the_fermi_level_percent": {"Al 3p": 44, "Ag 4d": 7, "Zn 3d": 1, "the rest": 48}, "states_at_the_fermi_level_per_eV_per_atom_of_its_element": {"Ag 4d": 0.042, "Zn 3d": 0.007, "Al 3p": 0.26}}, "structure": {"cell": {"a": 3.074, "b": 3.787, "c": 8.122}, "sites": [["Ag", "2a", 0, 0, 0], ["Zn", "2a", 0, 0, 0.3327], ["Al", "2a", 0, 0, 0.667]], "relaxed_in": "r²SCAN", "starting_structure": "a calculated one from the Alexandria database"}, "ground_state": {"method": "r²SCAN", "program": "our DFT code", "energy_above_hull_meV_per_atom": 46, "magnetic_order": "none"}, "notes_on_the_results": {"notes": ["Within 1.5 eV of the Fermi level the density of states, per eV and atom and averaged over about 0.1 eV, is highest (0.36) at +0.90 eV. Within 1.5 eV of the Fermi level it is lowest (0.19) at +0.10 eV.", "The rest of the states lies in shells that aren't named, such as most elements' outer s, or in no orbital, as between the atoms. At the Fermi level it is so large that the named shells are a poor description. Most metals' empty p shells aren't projected on, so their neighbours' counts and shares take in part of that weight.", "The remaining notes are on the crystal's structure and ground state.", "Another structure of this formula, one from Alexandria in space group P3m1, lies 8 meV per atom below the crystal."]}, "run_times": {"this_property": ["Our DFT code, r²SCAN single point with density of states (3 atoms, 12×12×12 k-mesh, 23×23×23 k-mesh for the density of states): 30 s on 16 vCPUs (Intel Xeon)."]}}